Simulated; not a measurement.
{"formula": "TlCu6O8I", "space_group": "Fm-3m", "property": "relaxed structure and formation energy", "method": {"name": "r²SCAN", "program": "dft", "known_error": "On oxides and halides in our tests, it missed measured formation enthalpies by 0.07 eV per atom and volumes by 1% on average. Its competing phases and elements may have used any of our builds. Put on one zero, their energies agreed within 0.13 meV per atom in nine of ten, but about one magnetic run in fifty ended in another state."}, "notes": ["A learned potential took the relaxation's first steps, and DFT finished it. No distortion of lower symmetry was looked for, except any that an order of spins or orbitals brings, so the crystal may be unstable against one.", "The values with spin–orbit coupling rest on a further run, with no atom moved and the spins started along c. All the others leave it out.", "The hull is built from a list of measured and predicted phases of these elements, in the same method. Most of those were relaxed by a learned potential and then loosely by DFT, which in a few left the potential's cell as it was.", "In our tests the cohesive energies of 22 transition metals missed by 0.4 eV per atom on average, and a compound carries its elements' errors in proportion.", "Without spin–orbit coupling, which lowers free atoms of Tl, Pb, Bi and Po, the cohesive energy is too high.", "The states at the Fermi level are averaged over about 0.1 eV.", "The formation energy is relative to hcp Tl, fcc Cu, solid I₂ and O₂ molecules.", "Our list of phases has no other structure of this formula, so none was compared.", "r²SCAN binds monovalent Cu in oxides too weakly against divalent Cu and the metal, by about 0.1 eV for each Cu atom in our test against measurement. So it makes Cu₂O unstable against CuO and Cu, though the real one is stable.", "Without a U, r²SCAN can turn an insulating oxide or halide with moments into a metal.", "r²SCAN can give a metal moments that are too large, or that the real one lacks, and can choose the wrong order."], "caution": "Some of these results are doubtful; see the notes after them.", "structure": {"cell": {"a": 9.234}, "sites": [["Tl", "4a", 0, 0, 0], ["Cu", "24d", 0, 0.25, 0.25], ["I", "4b", 0.5, 0.5, 0.5], ["O", "32f", 0.145, 0.145, 0.145]], "relaxed_in": "r²SCAN", "before_relaxation": {"source": "a calculated one, made by putting other elements into a structure from the Materials Project or the Crystallography Open Database and relaxing it with the learned potential PET-OMat", "space_group": "Fm-3m", "cell": {"a": 9.323}, "sites": [["Tl", "4a", 0, 0, 0], ["Cu", "24d", 0, 0.25, 0.25], ["I", "4b", 0.5, 0.5, 0.5], ["O", "32f", 0.1455, 0.1455, 0.1455]]}}, "values": {"formation_energy_eV_per_atom": -0.734, "energy_above_hull_meV_per_atom": 0, "cohesive_energy_eV_per_atom": 3.82, "band_gap_eV": 0.0, "states_at_fermi_level_per_eV_per_atom": 0.25, "unenhanced_sommerfeld_coefficient_mJ_per_K2_per_mol_of_atoms": 0.59, "density_g_per_cm3": 7.09, "volume_Å3_per_atom": 12.3, "magnetic_order": "ferromagnetic", "kind_of_order_is_decided_in_this_method": false, "net_moment_μB_per_formula_unit": 3.98, "formation_energy_with_spin_orbit_eV_per_atom": -0.727, "band_gap_with_spin_orbit_eV": 0.0, "states_at_fermi_level_with_spin_orbit_per_eV_per_atom": 0.25, "dimensions_of_bonding": 3, "is_polar": false, "nearest_neighbours_Å": {"Cu–O": 1.92, "Tl–O": 2.32, "Cu–I": 3.26}, "neighbours": {"Tl": "8 O at 2.32 Å [TlO₈ cube]", "Cu": "4 O at 1.92 Å, 2 Tl at 3.26 Å, 8 Cu at 3.26 Å and 2 I at 3.26 Å [CuO₄I₂ octahedron, uneven bonds]", "I": "12 Cu at 3.26 Å", "O": "3 Cu at 1.92 Å and 1 Tl at 2.32 Å"}, "lowest_mixture_of_other_formulas": [{"formula": "CuO", "space_group": "C2/c", "share_of_atoms": 0.75, "formation_energy_eV_per_atom": -0.771, "structure_is_from": "the Materials Project"}, {"formula": "TlIO3", "space_group": "R3m", "share_of_atoms": 0.208, "formation_energy_eV_per_atom": -0.559, "structure_is_from": "the Materials Project"}, {"formula": "TlI", "space_group": "Cmcm", "share_of_atoms": 0.042, "formation_energy_eV_per_atom": -0.754, "structure_is_from": "the Materials Project"}], "energy_above_that_mixture_meV_per_atom": -8}, "notes_on_the_results": {"notes": ["Through its 8 O, Tl shares edges with 12 Cu. Through its 2 I and 4 O, Cu shares edges with 2 Tl and 8 Cu, and corners with 14 Cu (Cu–I–Cu 90 to 180°).", "The magnetic order is undecided, since the lowest states are too close to rank with confidence."]}, "run_times": {"relaxation_and_ground_state": ["The learned potential PET-MAD, first guess at the structure, which DFT may not use (16 atoms): 13 s on 4 vCPUs (AMD EPYC).", "r²SCAN single point, 6 runs (16 atoms): from 7 s to 32 s (both of those: 5×5×5 k-mesh, spin-polarised, light settings) on 4 vCPUs, summing to 98 s.", "r²SCAN single point, 6 runs (32 atoms, 64 k-points, spin-polarised, light settings): 9 to 20 s each on 16 vCPUs, summing to 84 s.", "r²SCAN relaxation, 6 runs (spin-polarised): from 10 s (16 atoms, 6×6×6 k-mesh, 6 steps) to 2.0 min (32 atoms, 256 k-points, 2 steps) on 16 vCPUs, summing to 4.7 min.", "r²SCAN single point with band energies, 2 runs (16 atoms, 8×8×8 k-mesh, spin-polarised): 7 s (bands at 6 k-points) and 11 s (bands at 51 k-points) on 16 vCPUs (AMD EPYC).", "r²SCAN single point with density of states (16 atoms, 5×5×5 k-mesh, 10×10×10 k-mesh for the density of states, spin-polarised): 10 s on 16 vCPUs (AMD EPYC).", "r²SCAN+SOC single point with density of states (16 atoms, 5×5×5 k-mesh, 10×10×10 k-mesh for the density of states): 32 s on 16 vCPUs (AMD EPYC).", "Together these used 2.0 vCPU-hours."]}}